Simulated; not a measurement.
{"formula": "Ag3PS4", "space_group": "Pmn2_1", "property": "point defect", "of": {"defect": "interstitial Li"}, "method": {"name": "HSE06 supercell at one k-point, with the atoms held where r²SCAN left them after a search in PBEsol, and corrected for its size", "program": "VASP 6.6.1, with our DFT code for the band gap and the permittivities, and pydefect 0.10.1 for the correction", "known_error": "This sort of defect wasn't checked systematically, but donors' levels deeper than 0.1 eV were 0.3 eV from measured ones on average, and anion vacancies' 0.5 eV."}, "notes": ["Charges from +1 to −1 were calculated, in a supercell of 48 atoms whose images lie 9.5 Å apart. There, at one mean-value k-point, away from Γ, VASP relaxed six defect structures with PBEsol, and then, with r²SCAN, the best at each charge that the defect held. A relaxation stops, often at its first step in the second functional, once it is predicted to gain under 4 meV more in the first or 8 meV in the second, and that gain is counted. One that runs out of steps may have up to 50 meV left. The size correction (after Kumagai and Oba) uses a static permittivity of 8.8 to 9.7 by axis.", "The study in r²SCAN has these doubts. A charge more negative than 0 would be unusual for this defect, and isn't counted. Its last electrons may be trapped on the host's atoms beside it. Whether a charge more negative than +1 is stable isn't known, since that turns on an energy that this method can't give. The hybrid ran only on its structures, so a level beside a charge of −1 isn't settled here either.", "Only its likeliest places were calculated, so a lower one may have been missed. Only the nearest neighbours are listed, so longer bonds may be left out.", "The remaining notes are on the crystal's structure and ground state.", "r²SCAN puts Cu's and Ag's filled d levels too high, so such a compound's gap is typically 0.6 to 1.1 eV too narrow, and can close."], "caution": "Some of these results are doubtful; see the notes after them.", "structure": {"cell": {"a": 7.64, "b": 6.902, "c": 6.518}, "sites": [["Ag", "2a", 0, 0.1469, 0], ["Ag", "4b", 0.2245, 0.3006, 0.4476], ["P", "2a", 0, 0.806, 0.4711], ["S", "2a", 0, 0.0776, 0.6022], ["S", "2a", 0, 0.8084, 0.157], ["S", "4b", 0.2202, 0.6577, 0.5694]], "relaxed_in": "r²SCAN", "starting_structure": "a measured one from the Crystallography Open Database"}, "values": {"host_band_gap_eV": 2.24, "stable_charges": [1], "further_charges_may_be_stable": true, "transition_levels": []}, "ground_state": {"method": "r²SCAN", "program": "our DFT code", "energy_above_hull_meV_per_atom": 0, "magnetic_order": "none"}, "notes_on_the_results": {"notes": ["VASP then ran HSE06 on three of the defect's structures and on the perfect cell, with the atoms held. Those are the states that were stable in r²SCAN or might become so, and the hybrid hasn't tested any other charge. The valence-band top is the perfect cell's highest level, moved by r²SCAN's step from its k-point to the true top, and the gap of 2.2 eV is HSE06's by our DFT code.", "As the Fermi level rises through the gap, the defect's charge seems to go from +1 to −1. (+1/−1) isn't settled, and came out 1.76 eV above the valence-band top and 0.48 eV below the conduction-band bottom. It takes more than one electron at once (negative U), and there the charge 0 lies 0.33 eV higher.", "Counting from the valence-band top, the study from r²SCAN's energies, in the same gap, has (+1/−1) at 1.67 eV. Not all of that study's levels are settled.", "At a charge of +1, it has 5 S at 2.49 to 2.89 Å and 3 Ag at 2.89 to 3.01 Å. At a charge of −1, it has 4 S at 2.49 to 2.59 Å and 2 Ag at 2.78 to 2.94 Å, and one S atom has moved 1.0 Å towards it."]}, "run_times": {"this_property": ["Our DFT code, r²SCAN single point (16 atoms, 36 k-points): 15 s on 4 vCPUs (AMD EPYC).", "Our DFT code, HSE06 single point (16 atoms, 36 k-points): 75 s on 16 vCPUs (AMD EPYC).", "Our DFT code, r²SCAN single point with band energies (16 atoms, 54 k-points, bands at 4 k-points): 18 s on 4 vCPUs (AMD EPYC).", "Our DFT code, r²SCAN DFPT Γ-point phonons, permittivity and Born charges with their ground state (16 atoms, 48 k-points, further k-points of its own for the field's response): 1.9 min on 16 vCPUs (AMD EPYC).", "pydefect, finite-size charge corrections, 11 runs: 2 to 3 s each on 4 vCPUs, summing to 23 s.", "Its runs, timed or not, include those on the perfect crystal, and the semilocal search for the defect's structures."]}}